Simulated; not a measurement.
{"series": "Guests put into the same voids of amorphous Mo₂C, in which only the guest changes", "guest": "Pd", "host": "amorphous Mo₂C", "what": "One extra Pd atom, put in turn into each cell's roomiest void and the roomiest that lies 4.5 Å or more from that, and the lowest way that was found out of the place in which it comes to rest. That can be the site of a host atom, which it has pushed away. These are single hops, often uphill or with neighbours moving too, and not a path across the film.", "method": "Plane-wave PAW DFT in our DFT code, in neutral cells at the host's own lattice, with a Gaussian smearing of 0.1 eV and no vibrational terms. r²SCAN relaxed the atoms to about 0.025 eV/Å, and ran climbing-image elastic bands to 0.06, at the one k-point (¼, ¼, ¼) and without the program's default test that a top has only one unstable direction. Its energies are single points with a search for lower electronic states, on a shifted 2×2×2 mesh, with a smooth cutoff centred on 510 eV, and are extrapolated to no smearing. PBEsol and RPBE have the same structures, scaled to the host's volume in that functional, with no relaxation or search of their own, so a very low barrier can come out negative. They start from r²SCAN's state, or for a foreign guest from V to Ni afresh, with a moment on it.", "search": "The learned potential PET-MAD-S 1.6 let the guest fall, up to six times, to any lower state that it found within 2 Å or behind a barrier under 0.3 eV. It then pulled it in up to 16 directions until it rested in a well 2 Å or more away, and relaxed up to six of those paths. r²SCAN ran up to four of the lowest. From r²SCAN's start, another learned potential then made bands to up to 32 points around the guest, and r²SCAN ran up to three of the lowest. Where r²SCAN met a lower start, both searches proposed again from there, for up to six rounds in all. r²SCAN's lowest band from the last start that moves the guest 1.8 Å or more is given, with any that ends in a well preferred. In 1 of the voids a like guest's result pointed to a much lower path or site, so its path, or its whole structure with this guest in its place, was tried too, with more rounds from any lower start. ", "definitions": "The solution energy is the cell's with the guest, less the host's and that of an atom of the guest's element. Where the host relaxed to a lower state once the guest was taken out, that state is the reference (host_settled_by_eV). The barrier is the path's top over its start, and the top over the element is the sum of those two. Any settling of the glass along the path counts in its top and end. An element's reference is its crystal, relaxed in each functional: face-centred cubic Pd (μB an atom: 0.4 in r²SCAN, 0.2 in PBEsol, 0.4 in RPBE, though the real metal is no magnet). A rate is (kT/h) exp(−barrier/kT), with that prefactor assumed, for a guest that is already at the start. It ignores the hop back, and so is no rate of diffusion. Neighbours lie within 0.45 Å of the sum of the two covalent radii. Charges and volumes are Bader's, and are null where the program warned of unstable basins at or beside the guest, and for Be, whose charges proved erratic. Moments are Hirshfeld's, and in a host that is otherwise no magnet a small one on the cell alone may be an artefact. atoms_near lists those within 3.6 Å of the guest, by their x, y and z from it in Å. band is at the one k-point, and gives each image's distance of the guest from its start in Å, and its energy in eV. Of the other bands, an unfinished one was usually stopped as too high, so its top is no saddle, and one to no well ends under 0.05 eV below its top. band's_warnings are the program's own codes. estimated_change_at_a_relaxed_volume_eV comes from the pressures and the bulk modulus, and isn't included in any value.", "lab_check": "This missed its check. It rests on three loose measurements of Cu's activation energy, with a mark of 25% on average. The last probably includes the energy of solution, and our mean top over the element is 58% under it. We found no value that we could use for amorphous Ta–N, Ta–Si–N, Ti–Si–N, W–N or a carbide. In 32 scored cases in metallic glasses the same barrier was on average 53% off, and too low in all. So these single hops' barriers and rates shouldn't be taken for those of long-range diffusion. No solution energy was checked.", "known_errors": "Sites differ, so in nitrides and carbides a case's mean solution energy has a standard error of about 0.24 eV (34% of its typical size), and its mean barrier one of 0.23 eV (18%). In other hosts those are 0.16 eV (26%) and 0.18 eV (16%). A missed path leaves a barrier too high, and a missed site leaves a solution energy too high and usually its barrier too low. A settling of the glass that no run exposed counts as binding, and leaves a solution energy too low. The later rounds of the search lowered the first round's top by over 0.1 eV in 161 of 791 voids. In 5% of hops the motion across the top is chiefly the host's, so the barrier of the guest's own step may differ. In 15 cases, a search twice as hard from another seed moved 90 solution energies by a mean of 0.24 eV (31% of their mean size): 22 down and 14 up by over 0.1 eV, and at worst by 2.0. It moved 88 barriers by a mean of 0.29 eV (22% of their mean size): 22 down and 24 up by over 0.1 eV, and at worst by 2.5. It moved those 15 cases' mean barriers by a mean of 0.16 eV (12% of their mean size). Going from the one k-point to the mesh moved 1309 barriers of voids and vacancies by a mean of 0.05 eV (5% of their mean size), and a 3×3×3 mesh then moved 16 voids' barriers by a mean of 0.02 eV (1% of their mean size). VASP's r²SCAN, on the same structures, differed from 23 barriers by a mean of 0.005 eV (0.5% of their mean size). The test of a top's order left 13 voids' barriers unchanged, 12 of them in metallic glasses. Three more, in trial cells of nitrides, gave no comparison, as the repeat found a lower start. No larger cell was tried.", "the_host": {"cells": "3 periodic cells with no surface, chosen from four or five for a low energy and no strong Bragg peak, though so small a cell can be partly ordered or demixed. Learned potentials quenched them from the melt (NEP89, under 1 GPa, at about 40 and 200 K/ps). The learned PET-MAD-S 1.6 annealed each briefly and kept whichever of 470 or more local disturbances, swaps of unlike atoms among them, lowered it, and r²SCAN relaxed it to about zero stress. Such a glass can still settle further, and a deposited film can be more porous, less pure or crystalline.", "atoms_in_a_cell": {"C": 36, "Mo": 72}, "in_r²SCAN_without_spin": {"density_g_cm3": 9.02, "one_cell's_rough_bulk_modulus_GPa": 280, "states_at_the_Fermi_level_per_eV_and_atom": 0.53, "mean_Bader_charges_e": {"C": -1.48, "Mo": 0.74}}}, "over_the_voids": {"solution_energy_eV": {"count": 6, "mean": {"PBEsol": 1.27, "RPBE": 1.47}, "r²SCAN's_range": [0.21, 2.33], "r²SCAN's_standard_error": 0.35, "methods'_agreement_beyond_0.05_eV": {"on_each_member's_sign": {"agree": 6, "disagree": 0}, "on_each_pair's_order": {"agree": 14, "disagree": 0}}}, "barrier_eV": {"count": 6, "mean": {"r²SCAN": 1.58, "PBEsol": 1.63, "RPBE": 1.5}, "r²SCAN's_range": [2.87], "r²SCAN's_standard_error": 0.39, "methods'_agreement_beyond_0.05_eV": {"on_each_member's_sign": {"agree": 6, "disagree": 0}, "on_each_pair's_order": {"agree": 14}}}, "top_over_the_element_eV": {"count": 6, "mean": {"r²SCAN": 3.03, "PBEsol": 2.9, "RPBE": 2.97}, "r²SCAN's_range": [3.59], "r²SCAN's_standard_error": 0.13, "methods'_agreement_beyond_0.05_eV": {"on_each_member's_sign": {"agree": 6, "disagree": 0}, "on_each_pair's_order": {"agree": 11, "disagree": 0, "too_close_to_tell": 4}}}}, "voids": [{"cell": 1, "solution_energy_eV": {"r²SCAN": 0.21, "PBEsol": 0.15, "RPBE": 0.38}, "barrier_eV": {"r²SCAN": 2.87, "PBEsol": 3.12, "RPBE": 2.67}, "top_over_the_element_eV": {"r²SCAN": 3.07, "PBEsol": 3.28, "RPBE": 3.05}, "end_over_start_eV": {"r²SCAN": 2.53, "PBEsol": 2.65, "RPBE": 2.38}, "log10_of_the_hop's_rate_per_s": {"100 °C": {"r²SCAN": -25.8, "PBEsol": -29.3, "RPBE": -23.2, "spread": 6.1}, "400 °C": {"r²SCAN": -8.3, "PBEsol": -10.2, "RPBE": -6.8, "spread": 3.4}}, "in_r²SCAN": {"start's_distance_from_the_void_Å": 1.0, "at_the_start": {"neighbours": {"C": {"count": 1, "shortest_Å": 2.18, "mean_Å": 2.18}, "Mo": {"count": 8, "shortest_Å": 2.58, "mean_Å": 2.79}}, "charge_e": -0.71, "volume_Å³": 18.0, "moment_μB": 0.0}, "host_atoms_displaced_over_1_Å_at_the_start": {"C": 2, "Mo": 2}, "rise_in_the_cell's_pressure_on_insertion_GPa": 2.21, "estimated_change_at_a_relaxed_volume_eV": {"solution_energy": -0.07, "barrier": -0.32}, "at_the_top": {"neighbours": {"C": {"count": 1, "shortest_Å": 2.55, "mean_Å": 2.55}, "Mo": {"count": 7, "shortest_Å": 2.42, "mean_Å": 2.74}}, "charge_e": -0.78, "volume_Å³": 19.4, "moment_μB": 0.0, "atoms_near": "Mo -1.94 -1.44 0.00; Mo 2.08 1.28 -0.59; C -2.40 0.84 -0.21; Mo 1.72 -0.95 1.64; Mo -0.93 2.44 -0.83; Mo -1.03 0.21 -2.55; Mo -0.40 0.75 2.65; C 3.12 0.52 0.99; Mo -0.59 -1.67 2.87; C 1.05 3.12 -0.77; C -0.34 -2.91 -1.72; Mo -2.12 2.43 1.43"}, "moving_most_across_the_top": "the guest", "at_the_end": {"neighbours": {"C": {"count": 1, "shortest_Å": 2.28, "mean_Å": 2.28}, "Mo": {"count": 9, "shortest_Å": 2.5, "mean_Å": 2.81}}, "charge_e": -0.79, "volume_Å³": 18.0, "moment_μB": 0.0}, "jump_Å": 2.3, "neighbours_left_behind": 4, "other_atoms_that_moved_over_1_Å": ["Mo 1.6", "C 1.3"], "band": [[0.0, 0.0], [0.1, 0.09], [0.1, 0.07], [0.1, 0.17], [0.1, 0.46], [0.1, 0.9], [0.5, 1.37], [0.9, 2.25], [1.6, 2.97], [2.2, 2.7], [2.3, 2.57]], "other_bands'_tops_eV": ["4.11", "4.36 (unfinished)", "4.81 (unfinished)"], "moved_with_spin": false, "rise_in_the_cell's_pressure_from_start_to_top_GPa": 2.89}}, {"cell": 1, "solution_energy_eV": {"r²SCAN": 0.58, "PBEsol": 0.59, "RPBE": 0.63}, "barrier_eV": {"r²SCAN": 2.46, "PBEsol": 2.52, "RPBE": 2.34}, "top_over_the_element_eV": {"r²SCAN": 3.04, "PBEsol": 3.11, "RPBE": 2.97}, "end_over_start_eV": {"r²SCAN": 2.41, "PBEsol": 2.57, "RPBE": 2.33}, "log10_of_the_hop's_rate_per_s": {"100 °C": {"r²SCAN": -20.4, "PBEsol": -21.1, "RPBE": -18.7, "spread": 2.4}, "400 °C": {"r²SCAN": -5.3, "PBEsol": -5.7, "RPBE": -4.4, "spread": 1.3}}, "in_r²SCAN": {"start's_distance_from_the_void_Å": 0.6, "at_the_start": {"neighbours": {"C": {"count": 1, "shortest_Å": 2.08, "mean_Å": 2.08}, "Mo": {"count": 10, "shortest_Å": 2.55, "mean_Å": 2.78}}, "charge_e": -0.53, "volume_Å³": 15.1, "moment_μB": 0.0, "atoms_near": "C -0.42 2.00 -0.35; Mo 2.12 -0.32 -1.38; Mo 0.80 -0.13 2.45; Mo -2.34 1.04 -0.57; C 1.11 -2.21 -0.96; Mo -1.33 -2.30 0.05; Mo 1.62 2.23 0.32; C -0.43 -1.84 2.03; Mo -0.42 -1.55 -2.28; Mo -1.98 -0.23 1.98; Mo 0.04 1.65 -2.32; Mo 1.53 -2.40 1.11; Mo -0.96 2.52 1.57; C -2.96 -1.14 0.24; C 2.33 1.34 2.11"}, "host_atoms_displaced_over_1_Å_at_the_start": {}, "rise_in_the_cell's_pressure_on_insertion_GPa": 3.48, "estimated_change_at_a_relaxed_volume_eV": {"solution_energy": -0.18, "barrier": -0.11}, "at_the_top": {"neighbours": {"C": {"count": 1, "shortest_Å": 2.29, "mean_Å": 2.29}, "Mo": {"count": 8, "shortest_Å": 2.42, "mean_Å": 2.68}}, "charge_e": -0.76, "volume_Å³": 16.3, "moment_μB": 0.0}, "moving_most_across_the_top": "C, 6.0 Å from the guest", "at_the_end": {"neighbours": {"C": {"count": 1, "shortest_Å": 2.29, "mean_Å": 2.29}, "Mo": {"count": 8, "shortest_Å": 2.43, "mean_Å": 2.7}}, "charge_e": -0.74, "volume_Å³": 16.6, "moment_μB": 0.0}, "jump_Å": 2.0, "neighbours_left_behind": 5, "other_atoms_that_moved_over_1_Å": [], "band": [[0.0, 0.0], [0.1, 0.0], [0.4, 0.66], [0.9, 1.77], [1.7, 2.32], [1.9, 2.37], [2.0, 2.23]], "other_bands'_tops_eV": ["2.92", "2.47 (to no well)", "2.93 (unfinished)", "3.21 (unfinished)", "3.34 (unfinished)"], "moved_with_spin": false, "rise_in_the_cell's_pressure_from_start_to_top_GPa": 0.96}}, {"cell": 2, "took_the_site_of_a_host_atom": "C", "doubts": ["Some of these results are doubtful; see the notes after them."], "end_over_start_eV": {"r²SCAN": -0.15, "PBEsol": -0.18, "RPBE": -0.16}, "log10_of_the_hop's_rate_per_s": {"100 °C": {"r²SCAN": 4.5, "PBEsol": 3.7, "RPBE": 5.2, "spread": 1.5}, "400 °C": {"r²SCAN": 8.5, "PBEsol": 8.0, "RPBE": 8.9, "spread": 0.9}}, "in_r²SCAN": {"start's_distance_from_the_void_Å": 1.5, "at_the_start": {"neighbours": {"C": {"count": 1, "shortest_Å": 2.37, "mean_Å": 2.37}, "Mo": {"count": 9, "shortest_Å": 2.49, "mean_Å": 2.73}}, "charge_e": -0.65, "volume_Å³": 15.8, "moment_μB": 0.0, "atoms_near": "C 2.09 -0.01 -1.12; Mo -1.84 1.64 -0.31; Mo 1.13 -2.11 -0.92; Mo 2.43 0.28 0.88; Mo -1.03 0.05 2.43; Mo -1.43 -1.21 -1.87; Mo 1.14 1.98 -1.38; C 1.08 -0.32 2.53; Mo 0.59 -2.15 1.68; Mo 0.00 2.71 1.37; C -1.49 -1.98 1.81; C -2.76 0.67 1.36; Mo -2.91 -1.19 0.44; C -0.71 2.70 -1.91; C 2.52 0.54 -2.37; C -2.66 0.59 -2.25"}, "host_atoms_displaced_over_1_Å_at_the_start": {"C": 2}, "rise_in_the_cell's_pressure_on_insertion_GPa": 2.54, "estimated_change_at_a_relaxed_volume_eV": {"solution_energy": -0.09, "barrier": -0.04}, "at_the_top": {"neighbours": {"C": {"count": 2, "shortest_Å": 2.08, "mean_Å": 2.31}, "Mo": {"count": 7, "shortest_Å": 2.56, "mean_Å": 2.77}}, "volume_Å³": 17.2, "moment_μB": 0.0}, "moving_most_across_the_top": "C, 4.1 Å from the guest", "at_the_end": {"neighbours": {"C": {"count": 1, "shortest_Å": 2.14, "mean_Å": 2.14}, "Mo": {"count": 9, "shortest_Å": 2.5, "mean_Å": 2.76}}, "charge_e": -0.67, "volume_Å³": 16.0, "moment_μB": 0.0}, "jump_Å": 1.95, "neighbours_left_behind": 5, "other_atoms_that_moved_over_1_Å": ["C 2.1"], "band": [[0.0, 0.0], [0.3, 0.39], [0.8, 0.15], [1.4, 0.58], [0.8, 0.28], [1.3, 0.42], [1.8, 0.48], [2.0, 0.23], [2.0, -0.25], [1.9, -0.2], [1.9, -0.09]], "band's_warnings": ["neb_end_point"], "other_bands'_tops_eV": ["1.52 (unfinished)", "1.52 (unfinished)", "1.66 (unfinished)", "1.79 (unfinished)"], "moved_with_spin": false, "rise_in_the_cell's_pressure_from_start_to_top_GPa": 0.54}, "notes_on_the_results": {"doubts": ["The motion across the top is chiefly that of other atoms, so the barrier of the hopping atom's own step may differ."]}}, {"cell": 2, "solution_energy_eV": {"r²SCAN": 1.74, "PBEsol": 1.48, "RPBE": 1.74}, "barrier_eV": {"r²SCAN": 1.86, "PBEsol": 1.96, "RPBE": 1.77}, "top_over_the_element_eV": {"r²SCAN": 3.59, "PBEsol": 3.44, "RPBE": 3.51}, "end_over_start_eV": {"r²SCAN": -0.14, "PBEsol": -0.06, "RPBE": -0.17}, "log10_of_the_hop's_rate_per_s": {"100 °C": {"r²SCAN": -12.2, "PBEsol": -13.6, "RPBE": -11.0, "spread": 2.6}, "400 °C": {"r²SCAN": -0.7, "PBEsol": -1.5, "RPBE": -0.1, "spread": 1.4}}, "in_r²SCAN": {"start's_distance_from_the_void_Å": 1.3, "at_the_start": {"neighbours": {"C": {"count": 2, "shortest_Å": 2.19, "mean_Å": 2.37}, "Mo": {"count": 9, "shortest_Å": 2.51, "mean_Å": 2.75}}, "charge_e": -0.44, "volume_Å³": 15.0, "moment_μB": 0.0}, "host_atoms_displaced_over_1_Å_at_the_start": {"C": 1, "Mo": 1}, "rise_in_the_cell's_pressure_on_insertion_GPa": 2.78, "estimated_change_at_a_relaxed_volume_eV": {"solution_energy": -0.11, "barrier": -0.1}, "at_the_top": {"neighbours": {"C": {"count": 2, "shortest_Å": 2.14, "mean_Å": 2.24}, "Mo": {"count": 8, "shortest_Å": 2.42, "mean_Å": 2.7}}, "charge_e": -0.41, "volume_Å³": 14.8, "moment_μB": 0.0}, "moving_most_across_the_top": "the guest", "at_the_end": {"neighbours": {"C": {"count": 1, "shortest_Å": 2.27, "mean_Å": 2.27}, "Mo": {"count": 9, "shortest_Å": 2.49, "mean_Å": 2.68}}, "charge_e": -0.83, "volume_Å³": 15.8, "moment_μB": 0.0}, "jump_Å": 2.39, "neighbours_left_behind": 6, "other_atoms_that_moved_over_1_Å": ["C 2.8", "Mo 1.8"], "band": [[0.0, 0.0], [0.1, 0.3], [0.7, 1.33], [1.2, 1.89], [1.6, 1.77], [1.9, 1.68], [2.1, 1.38], [2.3, 1.57], [2.3, 1.43], [2.4, 0.14], [2.4, -0.21]], "other_bands'_tops_eV": ["1.93", "2.16 (unfinished)", "2.20 (unfinished)", "2.39 (unfinished)", "2.41 (unfinished)"], "moved_with_spin": false, "rise_in_the_cell's_pressure_from_start_to_top_GPa": 1.03}}, {"cell": 3, "solution_energy_eV": {"PBEsol": 1.33, "RPBE": 1.71}, "barrier_eV": {"PBEsol": 1.14, "RPBE": 0.99}, "top_over_the_element_eV": {"PBEsol": 2.47, "RPBE": 2.71}, "end_over_start_eV": {"PBEsol": 0.53, "RPBE": 0.08}, "log10_of_the_hop's_rate_per_s": {"100 °C": {"r²SCAN": -0.6, "PBEsol": -2.5, "RPBE": -0.5, "spread": 2.0}, "400 °C": {"r²SCAN": 5.6, "PBEsol": 4.6, "RPBE": 5.7, "spread": 1.1}}, "in_r²SCAN": {"start's_distance_from_the_void_Å": 0.3, "at_the_start": {"neighbours": {"C": {"count": 4, "shortest_Å": 2.09, "mean_Å": 2.19}, "Mo": {"count": 9, "shortest_Å": 2.59, "mean_Å": 2.81}}, "charge_e": -0.08, "volume_Å³": 13.2, "moment_μB": 0.0}, "host_atoms_displaced_over_1_Å_at_the_start": {}, "rise_in_the_cell's_pressure_on_insertion_GPa": 2.04, "estimated_change_at_a_relaxed_volume_eV": {"solution_energy": -0.06, "barrier": -0.03}, "at_the_top": {"neighbours": {"C": {"count": 2, "shortest_Å": 2.17, "mean_Å": 2.3}, "Mo": {"count": 7, "shortest_Å": 2.45, "mean_Å": 2.71}}, "charge_e": -0.45, "volume_Å³": 16.2, "moment_μB": 0.0, "atoms_near": "C 2.01 -0.43 -0.71; C -1.92 -1.36 0.55; Mo 0.67 0.64 -2.26; Mo -0.56 -1.19 2.11; Mo -2.38 0.71 0.54; Mo 0.10 2.57 0.73; Mo 1.24 -2.42 -0.26; Mo 2.21 -0.40 1.63; C 1.97 1.72 1.42; C 0.43 -1.93 -2.23; C -1.34 0.55 -2.94; Mo 3.00 1.33 -0.41"}, "moving_most_across_the_top": "the guest", "at_the_end": {"neighbours": {"C": {"count": 1, "shortest_Å": 2.18, "mean_Å": 2.18}, "Mo": {"count": 10, "shortest_Å": 2.44, "mean_Å": 2.78}}, "charge_e": -0.7, "volume_Å³": 16.2, "moment_μB": 0.0}, "jump_Å": 3.5, "neighbours_left_behind": 10, "other_atoms_that_moved_over_1_Å": ["C 2.3", "Mo 1.4"], "band": [[0.0, 0.0], [0.3, 0.21], [0.7, 0.58], [0.5, 0.26], [1.0, 0.69], [1.9, 1.1], [2.5, 0.84], [2.8, 0.63], [2.9, 0.56], [3.2, 0.47], [3.5, 0.27]], "other_bands'_tops_eV": ["1.29", "2.35", "1.68 (unfinished)", "1.88 (unfinished)", "1.99 (unfinished)"], "moved_with_spin": false, "rise_in_the_cell's_pressure_from_start_to_top_GPa": 0.44}}, {"cell": 3, "doubts": ["Some of these results are doubtful; see the notes after them."], "solution_energy_eV": {"r²SCAN": 2.33, "PBEsol": 2.24, "RPBE": 2.34}, "barrier_eV": {"r²SCAN": 0.69, "PBEsol": 0.36, "RPBE": 0.66}, "top_over_the_element_eV": {"r²SCAN": 3.01, "PBEsol": 2.6, "RPBE": 3.01}, "end_over_start_eV": {"r²SCAN": -0.41, "PBEsol": -0.66, "RPBE": -0.52}, "log10_of_the_hop's_rate_per_s": {"100 °C": {"r²SCAN": 3.6, "PBEsol": 8.0, "RPBE": 3.9, "spread": 4.4}, "400 °C": {"r²SCAN": 8.0, "PBEsol": 10.4, "RPBE": 8.2, "spread": 2.4}}, "in_r²SCAN": {"start's_distance_from_the_void_Å": 0.6, "at_the_start": {"neighbours": {"C": {"count": 1, "shortest_Å": 2.16, "mean_Å": 2.16}, "Mo": {"count": 10, "shortest_Å": 2.33, "mean_Å": 2.79}}, "charge_e": -0.61, "volume_Å³": 15.4, "moment_μB": 0.0}, "host_atoms_displaced_over_1_Å_at_the_start": {}, "rise_in_the_cell's_pressure_on_insertion_GPa": 3.15, "estimated_change_at_a_relaxed_volume_eV": {"solution_energy": -0.14, "barrier": 0.11}, "at_the_top": {"neighbours": {"C": {"count": 1, "shortest_Å": 2.1, "mean_Å": 2.1}, "Mo": {"count": 9, "shortest_Å": 2.39, "mean_Å": 2.75}}, "charge_e": -0.71, "volume_Å³": 16.1, "moment_μB": 0.0}, "moving_most_across_the_top": "C, 5.4 Å from the guest", "at_the_end": {"neighbours": {"C": {"count": 2, "shortest_Å": 2.22, "mean_Å": 2.24}, "Mo": {"count": 10, "shortest_Å": 2.62, "mean_Å": 2.81}}, "charge_e": -0.6, "volume_Å³": 15.9, "moment_μB": 0.0}, "jump_Å": 2.45, "neighbours_left_behind": 5, "other_atoms_that_moved_over_1_Å": ["Mo 2.5", "Mo 1.7"], "band": [[0.0, 0.0], [0.4, 0.27], [0.6, 0.42], [0.9], [1.0, 0.01], [1.2, -0.82], [2.1, -1.57], [2.2, -1.37], [2.3, -1.15], [2.4, 0.03], [2.5, -0.54]], "band_ended_unconverged_with_forces_eV_Å": {"at_its_top": 0.012, "largest": 0.156}, "other_bands'_tops_eV": ["1.20 (unfinished)", "1.36 (unfinished)", "1.36 (unfinished)", "1.69 (unfinished)", "1.73 (unfinished)"], "moved_with_spin": false, "rise_in_the_cell's_pressure_from_start_to_top_GPa": -1.6}, "notes_on_the_results": {"doubts": ["The motion across the top is chiefly that of other atoms, so the barrier of the hopping atom's own step may differ.", "Between its ends the band dips 1.0 eV below both, so the barrier isn't that of leaving the lowest state on the way."]}}], "run_times": ["a search for paths on the learned potential PET-MAD-S 1.6 (109 atoms): 3,351 s on 16 vCPUs (AMD EPYC).", "r²SCAN relaxations and elastic bands in our DFT code, for a guest in a void, 17 runs (109 atoms): 25 to 119 s each on one H100.", "searches for saddles and their ends with a learned potential, and not DFT, 8 runs (109 atoms): 41 to 189 s each on one shared H100.", "searches for lower electronic states, and single points in r²SCAN, PBEsol and RPBE, in our DFT code, 8 runs (108 to 109 atoms): 29 to 105 s each on one H100.", "a search for paths on the learned potential PET-MAD-S 1.6, 2 runs (109 atoms): 1,598 to 2,283 s each on 4 vCPUs (AMD EPYC).", "r²SCAN relaxation of an element's crystal in our DFT code (1 atoms): 9 s on 8 vCPUs (AMD EPYC).", "PBEsol relaxation of an element's crystal in our DFT code (1 atoms): 9 s on 8 vCPUs (AMD EPYC).", "RPBE relaxation of an element's crystal in our DFT code (1 atoms): 8 s on 8 vCPUs (AMD EPYC).", "searches for lower electronic states, and single points in r²SCAN, PBEsol and RPBE, in our DFT code (108 atoms): 27 s on one H200."]}